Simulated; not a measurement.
{"formula": "YAcGeO5", "space_group": "C2/c", "property": "relaxed structure and formation energy", "method": {"name": "r²SCAN", "program": "dft", "known_error": "On oxides and halides in our tests, it missed measured formation enthalpies by 0.07 eV per atom and volumes by 1% on average."}, "notes": ["A learned potential took the relaxation's first steps, and DFT finished it. No distortion of lower symmetry was looked for, except any that an order of spins or orbitals brings, so the crystal may be unstable against one.", "The values with spin–orbit coupling rest on a further run, with no atom moved. All the others leave it out.", "The hull is built from a list of measured and predicted phases of these elements, in the same method. Most of those were relaxed by a learned potential and then loosely by DFT, which in a few left the potential's cell as it was.", "In our tests the cohesive energies of 22 transition metals missed by 0.4 eV per atom on average, and a compound carries its elements' errors in proportion.", "A label such as O1 counts that element's sites, in the structure's order.", "Our list of phases has no other structure of this formula, so none was compared.", "Actinium has no stable isotope, so this crystal is radioactive.", "The gap in r²SCAN is typically 20 to 30% too narrow, by our tests."], "structure": {"cell": {"a": 7.076, "b": 9.787, "c": 7.548, "beta": 110.38}, "sites": [["Y", "4a", 0, 0, 0], ["Ac", "4e", 0, 0.3346, 0.25], ["Ge", "4e", 0, 0.6797, 0.25], ["O", "4e", 0, 0.0993, 0.25], ["O", "8f", 0.1146, 0.2145, 0.6266], ["O", "8f", 0.1644, 0.4304, 0.9209]], "relaxed_in": "r²SCAN", "before_relaxation": {"source": "a calculated one from the Alexandria database", "space_group": "C2/c", "cell": {"a": 7.155, "b": 9.839, "c": 7.65, "beta": 110.69}, "sites": [["Y", "4a", 0, 0, 0], ["Ac", "4e", 0, 0.3336, 0.25], ["Ge", "4e", 0, 0.6786, 0.25], ["O", "4e", 0, 0.0991, 0.25], ["O", "8f", 0.1149, 0.215, 0.6267], ["O", "8f", 0.1647, 0.4333, 0.9195]]}}, "values": {"formation_energy_eV_per_atom": -3.11, "energy_above_hull_meV_per_atom": 39, "cohesive_energy_eV_per_atom": 6.33, "band_gap_eV": 3.94, "gap_is_direct": false, "least_direct_gap_eV": 3.95, "density_g_per_cm3": 6.35, "volume_Å3_per_atom": 15.31, "magnetic_order": "none", "formation_energy_with_spin_orbit_eV_per_atom": -3.107, "band_gap_with_spin_orbit_eV": 3.93, "least_direct_gap_with_spin_orbit_eV": 3.94, "dimensions_of_bonding": 3, "is_polar": false, "nearest_neighbours_Å": {"Ge–O": 1.77, "Y–O": 2.12, "Ac–O": 2.3}, "neighbours": {"Y": "6 O (2 at 2.12, 2 at 2.33 and 2 at 2.34 Å) [YO₆ octahedron, uneven bonds, angles 81 to 99°]", "Ac": "9 O (1 at 2.30 and 8 at 2.60 to 3.23 Å)", "Ge": "4 O at 1.77 Å [GeO₄ tetrahedron, angles 105 to 116°]", "O1": "2 Y at 2.12 Å and 1 Ac at 2.30 Å", "O2": "1 Ge at 1.77 Å, 1 Y at 2.33 Å and 2 Ac at 2.60 and 2.92 Å", "O3": "1 Ge at 1.77 Å, 1 Y at 2.34 Å and 2 Ac at 2.69 and 3.23 Å"}, "shortest_distances_of_other_pairs_Å": {"Ac–Ge": 3.38, "Y–Ge": 3.66, "Y–Ac": 3.75, "Y–Y": 3.77}, "lowest_mixture_of_other_formulas": [{"formula": "Ac2GeO5", "space_group": "P2_1/c", "share_of_atoms": 0.5, "formation_energy_eV_per_atom": -3.121, "structure_is_by_analogy": true}, {"formula": "Y2GeO5", "space_group": "C2/c", "share_of_atoms": 0.5, "formation_energy_eV_per_atom": -3.176, "structure_is_from": "the Materials Project"}], "energy_above_that_mixture_meV_per_atom": 39}, "notes_on_the_results": {"notes": ["Through its 6 O, Y shares edges with 4 Ac, and corners with 2 Y (Y–O–Y 126°), 2 Ac and 4 Ge. Through its 9 O, Ac shares edges with 4 Y, 4 Ac and 3 Ge, and corners with 2 Y and 2 Ge. Through its 4 O, Ge shares edges with 3 Ac, and corners with 4 Y and 2 Ac.", "The formation energy is relative to hcp Y (ferromagnetic in r²SCAN, unlike the real metal; the moments lower that metal by about 40 meV per Y atom), fcc Ac, diamond Ge and O₂ molecules.", "No moments survive from a start with parallel spins.", "The band gap is indirect, from the zone-boundary point k = (0, 1, 0) to Γ. The least direct gap lies at Γ. Here k is in the reciprocal axes of the conventional cell."]}, "run_times": {"relaxation_and_ground_state": ["The learned potential PET-MAD, first guess at the structure, which DFT may not use (16 atoms): 12 s on 4 vCPUs (Intel Xeon).", "r²SCAN single point, 2 runs (16 atoms): 16 s (24 k-points) and 62 s (45 k-points, spin-polarised) on 4 vCPUs (Intel Xeon).", "r²SCAN single point (16 atoms, 180 k-points): 20 s on 16 vCPUs (Intel Xeon).", "r²SCAN relaxation (16 atoms, 45 k-points, 6 steps): 41 s on 16 vCPUs (AMD EPYC).", "r²SCAN single point with band energies (16 atoms, 45 k-points, bands at 106 k-points): 18 s on 16 vCPUs (Intel Xeon).", "r²SCAN single point with band energies, 2 runs (16 atoms, 45 k-points): 15 s (bands at 15 k-points) and 34 s (bands at 29 k-points) on 4 vCPUs (Intel Xeon).", "r²SCAN+SOC single point with band energies (16 atoms, 24 k-points, bands at 11 k-points): 50 s on 16 vCPUs (Intel Xeon).", "Together these used 44 vCPU-minutes."]}}